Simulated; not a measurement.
{"formula": "SnF4", "space_group": "P2_1/c", "property": "band gap", "method": {"name": "HSE06, without phonons or spin–orbit coupling, but for the values that name the coupling", "program": "dft"}, "notes": ["The change that spin–orbit coupling makes to the gap is from HSE06 made self-consistent with it.", "Coordinates of k are in the reciprocal axes of the conventional cell."], "caution": "The crystal's structure or ground state is in some doubt; see the notes after the results.", "values": {"band_gap_eV": 5.9, "gap_type": "indirect", "valence_top_at": "zone-boundary point k = (0.5, 0, 0)", "conduction_bottom_at": "Γ", "least_direct_gap_eV": 5.98, "least_direct_gap_at": "Γ", "band_gap_with_spin_orbit_eV": 5.9, "least_direct_gap_with_spin_orbit_eV": 5.99}, "structure": {"cell": {"a": 5.221, "b": 5.136, "c": 5.758, "beta": 119.83}, "sites": [["Sn", "2a", 0, 0, 0], ["F", "4e", 0.1174, 0.1872, 0.3524], ["F", "4e", 0.3761, 0.6512, 0.6401]], "relaxed_in": "r²SCAN+rVV10", "starting_structure": "a calculated one from the Open Quantum Materials Database"}, "ground_state": {"method": "r²SCAN+rVV10", "program": "dft", "energy_above_hull_meV_per_atom": 30, "band_gap_eV": 4.42, "band_gap_with_spin_orbit_eV": 4.42, "magnetic_order": "none"}, "notes_on_the_results": {"notes": ["The remaining notes are on the crystal's structure and ground state.", "Started from a learned potential's guess instead, DFT relaxes the crystal into another form, with space group I4/mmm and 12.66 Å³ per atom, which is 30 meV per atom lower.", "The crystal lies 30 meV per atom above another structure of this formula, a measured one (COD 1528582) in space group I4/mmm."], "on_the_method": {"known_error": "In our tests on ten ionic halides to which it gave 4 to 6 eV, HSE06 was 1.1 to 2.6 eV narrower than the measured band gap."}}, "run_times": {"this_property": ["HSE06 single point with band energies, 2 runs (10 atoms, 36 k-points): 10 s (bands at 4 k-points) and 33 s (bands at 1 k-point) on 16 vCPUs (Intel Xeon).", "HSE06+SOC single point with band energies (10 atoms, 36 k-points, bands at 1 k-point): 35 s on 16 vCPUs (AMD EPYC).", "Together these used 21 vCPU-minutes."]}}